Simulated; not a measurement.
{"fragment": "Al(CH3)3", "formula": "AlC3H9", "face": "Al₃Sc(111)", "about": "Part of a network of reactions for the thermal atomic layer deposition of Al3Sc on itself. The slab was cut from the crystal at rev-vdW-DF2's lattice (a = 4.094 Å), and is 7.3 Å thick, with its lowest 50% of atoms held and Al and Sc outermost. In rev-vdW-DF2 it had the lowest surface energy of 9 endings of 5 low-index faces that aren't polar, each in its smallest cell, at chemical potentials midway between those of the film's equilibria with its two neighbouring solids. In rev-vdW-DF2's tests of this slab with Cl, CO and an adatom, a finer k-mesh than the energies' moved an energy of adsorption by up to 0.03 eV (2.3%), a wider cell (where the site was the same) by 0.04 eV (2.8%), and more held layers by 0.11 eV (7.6%), where the percentages are of those energies' mean size.", "method": "Plane-wave PAW DFT. rev-vdW-DF2 made the structures and vibrations, from starts that learned potentials proposed, and r²SCAN+rVV10, optB88-vdW and RPBE are single points on those structures. optB88-vdW is close kin to rev-vdW-DF2, so their agreement shows little, and RPBE has no dispersion, so it binds large fragments too weakly. A star marks what is adsorbed. Each fragment is alone in its cell on a clean face, where a film that grows is crowded and rough. Energies are electronic, with no zero-point energy unless they say so. The slab is Al48Sc16, with its lowest 32 atoms held, in a cell of 1.16 nm² by 25 Å, with a dipole correction. Its k-mesh is 2×2 shifted for structures and 3×3 shifted for energies, which are extrapolated from a Gaussian smearing of 0.2 eV. Each energy had a search for lower electronic states. rev-vdW-DF2's also tested for a magnet, and the other methods have spin only where it found one. Free molecules and solids were relaxed in rev-vdW-DF2 too, in cells and meshes of their own, and each method has one cutoff for them and the slab. Atoms count as bonded within 1.22 times the sum of their covalent radii plus 0.1 Å, and hollows of different stacking aren't told apart. Wavenumbers are with the slab held still, so by the reduced mass the stretch of a bond to one of its atoms is too low, by up to about half where that atom is much the lighter.", "search": "The learned potential PET-MAD relaxed 112 starts, which were made by bringing the free molecule down onto the face, and as that could put its centre on the slab, 48 more that were docked. It then tried 64 changes to the lowest. Another learned potential relaxed 144 more starts. DFT relaxed 5 of the proposed structures.", "known_errors": ["Against 9 binding energies of H, O and small molecules on Ru, Rh and Ir, derived from measurements, the mean absolute error was 0.33 eV (29% of the mean size) in rev-vdW-DF2, 0.49 (43%) in r²SCAN+rVV10, 0.33 (29%) in optB88-vdW and 0.29 (25%) in RPBE. In rev-vdW-DF2, all of them were too strong. RPBE's error is mostly that of NH₃ and two alkanes, which it binds too weakly or not at all. In rev-vdW-DF2, 7 differences between them of over 0.2 eV (0.61 on average) were 25% off, and 100% had the right sign. So rev-vdW-DF2 missed our pass mark (0.2 eV and 25%, with differences under 50% off and 85% right in sign). Trends between faces are barely tested. No measured case had a halogen, a precursor or a large ligand, or was on Mo or a compound.", "In all 26 whole reactions that were checked against tabulated enthalpies (of metal halides, carbonyls and RuO₄), all four methods put the way from the gaseous precursor to the film too far uphill, by a mean 1.6 to 1.9 eV a molecule (47% to 57% of the mean size). Their spread doesn't show this error, and how it's shared among the steps is unknown.", "A random 75 early fragments were searched again, about three times as hard and from another seed. In rev-vdW-DF2 that found a state over 0.1 eV lower (3% of a mean formation energy) in 6 of them, by at most 0.8 eV. The larger ones among them had had about 50 to 65 starts on PET-MAD, where later ones have 112."], "adsorption_energy_eV": {"reaction": "Al(CH3)3(g) → Al(CH3)3*", "rev-vdW-DF2": -1.07, "r²SCAN+rVV10": -1.15, "optB88-vdW": -1.11, "RPBE": -0.2, "range": "0.95 eV, 108% of their mean size (0.08 eV without RPBE)", "signs": "agree"}, "formation_energy_eV": {"reaction": "Al(solid) + 3 CH4(g) → Al(CH3)3* + 1.5 H2(g)", "rev-vdW-DF2": 0.94, "r²SCAN+rVV10": 1.02, "optB88-vdW": 0.71, "RPBE": 1.91, "range": "1.20 eV, 105% of their mean size (0.31 eV without RPBE)", "signs": "agree"}, "desorption": {"about": "Whole, by detailed balance with an ideal gas, assuming that every collision sticks with no barrier, on 15 sites a nm². It may react sooner. The adsorbate's atoms vibrate harmonically on a rigid slab, with imaginary modes and those under 50 cm⁻¹ raised to that, which understates the entropy of what is loosely bound.", "°C": [200, 300, 400], "rev-vdW-DF2_zero_point_change_on_adsorbing_eV": 0.02, "free_energy_of_adsorption_at_10_Pa_eV": {"rev-vdW-DF2": [0.26, 0.53, 0.8], "r²SCAN+rVV10": [0.18, 0.45, 0.72], "optB88-vdW": [0.23, 0.5, 0.77]}, "log10_rate_constant_per_s": {"rev-vdW-DF2": [6.8, 8.6, 9.9], "r²SCAN+rVV10": [5.9, 7.9, 9.3], "optB88-vdW": [6.4, 8.3, 9.6], "range": [0.9, 0.7, 0.6]}, "unbound_at_this_structure_or_too_weakly_bound_for_a_rate_in": ["RPBE"]}, "in_rev-vdW-DF2": {"bonded": "Al to 2 Al and 1 Sc; C to 1 Sc; H to 1 Sc", "bonds_to_the_slab_Å": {"Al1–Al(s)": [2.9, 2.97], "Al1–Sc(s)": [3.03], "C10–Sc(s)": [2.56], "H12–Sc(s)": [2.27]}, "own_bonds_Å": {"Al1–C2": 2.0, "Al1–C6": 1.99, "Al1–C10": 2.04}, "bader_charge_e": -0.31, "bader_charges_e": {"Al1": 1.99, "C2": -0.7, "C6": -0.69, "C10": -0.77}, "work_function_eV": {"clean": 4.43, "with_it": 4.5}, "d_band_centre_of_the_bonded_atoms_when_clean_eV": 1.95, "largest_move_of_a_slab_atom_Å": 0.23, "wavenumbers_cm-1": "35 72 78 105 113 128 153 157 162 174 190 264 481 511 553 565 577 599 660 679 709 1154 1159 1201 1355 1386 1393 1394 1397 1404 2790 2896 2901 2919 2965 2973 2996 2998 3001", "poses_and_their_eV_above_it_on_the_structures_mesh": [["Al to 2 Al and 1 Sc; C to 1 Sc; H to 1 Sc", 0.0], ["Al to 2 Al and 1 Sc; C to 1 Sc", 0.01]], "structure_Å": "Al1 0.00 0.00 2.44; C2 -1.62 -0.88 3.20; H3 -1.53 -0.77 4.30; H4 -1.66 -1.97 3.00; H5 -2.59 -0.45 2.90; C6 1.68 -0.67 3.28; H7 1.82 -1.76 3.15; H8 1.59 -0.48 4.36; H9 2.60 -0.17 2.93; C10 -0.08 2.03 2.60; H11 0.90 2.47 2.83; H12 -0.65 2.81 2.03; H13 -0.66 2.00 3.54; Sc(s) -0.10 1.85 0.04; Al(s) -1.55 -0.67 -0.01; Al(s) 1.37 -0.65 -0.04"}, "run_times": ["a search for a fragment's poses with the learned potential PET-MAD (77 atoms): 816 s on 16 vCPUs (AMD EPYC).", "relaxations with a learned potential, and not DFT (77 atoms): 23 s on one shared H100.", "rev-vdW-DF2 relaxation of a slab, 6 runs (64 to 77 atoms): 17 to 193 s each on 16 vCPUs (AMD EPYC).", "rev-vdW-DF2 single point on a slab, with a search for lower electronic states, 3 runs (64 to 77 atoms): 14 to 194 s each on 16 vCPUs (AMD EPYC).", "r²SCAN+rVV10 single point on a slab, with a search for lower electronic states, 2 runs (64 to 77 atoms): 59 to 105 s each on 16 vCPUs (AMD EPYC).", "optB88-vdW single point on a slab, with a search for lower electronic states, 2 runs (64 to 77 atoms): 23 to 48 s each on 16 vCPUs (AMD EPYC).", "RPBE single point on a slab, with a search for lower electronic states, 2 runs (64 to 77 atoms): 12 to 28 s each on 16 vCPUs (AMD EPYC).", "rev-vdW-DF2 force constants of an adsorbate by finite differences in the DFT code, 3 runs (77 atoms): 303 to 457 s each on 16 vCPUs (AMD EPYC, Intel Xeon)."]}